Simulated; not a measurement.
{"formula": "BeZnGe2As4", "space_group": "I-4", "property": "point defect", "of": {"defect": "Zn vacancy"}, "method": {"name": "r²SCAN supercell at one k-point, searched from several starting structures in PBEsol, corrected for its size, and set against HSE06's band edges", "program": "VASP 6.6.1, with our DFT code for the band edges and the permittivity, and pydefect 0.10.1 for the correction"}, "notes": ["Charges from +2 to −2 were calculated, in a supercell of 48 atoms whose images lie 10.3 Å apart. There, at one mean-value k-point, away from Γ, VASP relaxed 16 defect structures with PBEsol, and then, with r²SCAN, the best at each charge that the defect held. A relaxation stops, often at its first step in the second functional, once it is predicted to gain under 4 meV more in the first or 8 meV in the second, and that gain is counted. One that runs out of steps may have up to 50 meV left. The size correction (after Kumagai and Oba) uses a static permittivity of 13.4 to 13.7 by axis.", "At a charge of 0 or above, the vacancy's holes can bond the anions around it in many ways. So further starting structures brought those anions together, or moved one towards the empty site. The most promising new structures, if any, were also relaxed in r²SCAN, and count where it finds them clearly lower. A still lower one isn't ruled out.", "Only the nearest neighbours are listed, so longer bonds may be left out."], "caution": "Some of these results are doubtful; see the notes after them.", "structure": {"cell": {"a": 5.53, "c": 11.049}, "sites": [["Be", "2a", 0, 0, 0], ["Zn", "2c", 0, 0.5, 0.25], ["Ge", "2b", 0, 0, 0.5], ["Ge", "2d", 0, 0.5, 0.75], ["As", "8g", 0.2363, 0.2369, 0.12]], "relaxed_in": "r²SCAN", "starting_structure": "a calculated one from the Open Quantum Materials Database"}, "values": {"host_band_gap_eV": 1.3, "stable_charges": [0, -1, -2], "transition_levels": [{"charges": "0/-1", "above_valence_band_eV": 0.03, "below_conduction_band_eV": 1.28, "kind": "shallow acceptor"}, {"charges": "-1/-2", "above_valence_band_eV": 0.1, "below_conduction_band_eV": 1.2, "kind": "shallow acceptor"}], "formation_energy_with_fermi_level_at_valence_band_top_eV": {"0": 2.5, "-1": 2.52, "-2": 2.62}, "formation_energy_with_fermi_level_in_mid_gap_eV": 1.32, "growth_for_these_energies": {"favours_the_defect": "most", "chemical_potentials_from_elements_at_0_K_eV": {"Zn": -0.72}, "in_equilibrium_with": ["the phases into which the crystal would decompose, in its place", "solid ZnGeAs₂ from the Materials Project", "solid GeAs₂ from the Materials Project"]}, "opposite_growth": {"chemical_potentials_from_elements_at_0_K_eV": {"Zn": -0.09}, "in_equilibrium_with": ["the phases into which the crystal would decompose, in its place", "elemental Ge", "solid ZnGeAs₂ from the Materials Project", "solid Zn₃As₂ from the Materials Project"], "adds_to_formation_energy_eV": 0.63}}, "ground_state": {"method": "r²SCAN", "program": "our DFT code", "energy_above_hull_meV_per_atom": 9, "magnetic_order": "none"}, "notes_on_the_results": {"notes": ["Aligned by the mean electrostatic potential, HSE06's valence-band top lies 0.19 eV below r²SCAN's, and its conduction-band bottom 0.20 eV above r²SCAN's, whose gap is 0.91 eV with the supercell's settings. Unless it is said below, a deep level stays put while those edges move, so its depth changes by that edge's shift.", "The level (0/−1) is shallow: no deeper state of its hole was found by a search that began in PBEsol, and a hydrogen-like model with a calculated band mass of 0.35 free-electron masses binds it by roughly 0.026 eV. The level (−1/−2) is shallow: no deeper state of its hole was found by a search that began in PBEsol, and a hydrogen-like model with a calculated band mass of 0.35 free-electron masses binds it by roughly 0.1 eV.", "At a charge of −2, its 4 nearest As (at first 2.43 Å away) move about 0.25 Å inwards.", "At a charge of 0 it or the atoms near it can rearrange, but the best such structure that was found misses being stable by 0.07 eV where it comes nearest: one As atom nearby moves 2.1 Å, into the empty site, and then has 3 As at 2.51 to 2.55 Å.", "These energies put the crystal 9 meV per atom above its competing phases of other formulas, which is within the functional's error, so it is taken as level with them, which narrows the chemical potentials' range or fixes them.", "These further numbers aren't settled. A state at a charge of +1 isn't counted, since a carrier is too loosely held for this method to be trusted on its energy. If it is counted, then by r²SCAN's own states, at +2, +1, 0 and −2, (+1/−2) lies 0.05 eV above the valence-band top. A carrier in a wide orbital is counted from its band edge there, and moves with it from r²SCAN to HSE06. The energy of so spread a hole depends on the cell. At its one k-point, the perfect crystal's highest filled level lies 0.20 eV below the valence-band top.", "With the Fermi level at the valence-band top, the formation energy is 2.64 eV at a charge of +2. By these runs that charge is never stable, and in a larger cell the defect may not keep it.", "The remaining notes are on the crystal's structure and ground state.", "At its size, the gap in r²SCAN is typically 20 to 40% too narrow, by our tests, and can be under half the real one."], "on_the_method": {"known_error": "This sort of defect wasn't checked systematically, but donors' levels deeper than 0.1 eV were 0.4 eV from measured ones on average, and anion vacancies' 0.6 eV; formation energies were 0.5 eV off for Schottky and Frenkel pairs, nearly all in halides, and a like calculation of neutral oxygen vacancies was 0.8 eV off."}}, "run_times": {"this_property": ["Our DFT code, r²SCAN single point (8 atoms, 4×4×4 k-mesh): 8 s on 4 vCPUs (AMD EPYC).", "Our DFT code, HSE06 single point with band energies (8 atoms, 5×5×5 k-mesh, bands at 3 k-points): 98 s on 16 vCPUs (AMD EPYC).", "Our DFT code, r²SCAN single point with band energies (8 atoms, 128 k-points, bands at 4 k-points): 11 s on 4 vCPUs (AMD EPYC).", "Our DFT code, r²SCAN DFPT Γ-point phonons, permittivity and Born charges with their ground state (8 atoms, 128 k-points, 432-point k-mesh for the density and further k-points of its own for the field's response): 2.1 min on 16 vCPUs (AMD EPYC).", "pydefect, finite-size charge corrections, 13 runs: 2 to 3 s each on 4 vCPUs (AMD EPYC), summing to 29 s.", "Its runs, timed or not, include those on the perfect crystal, and any on an element, but not those behind its hull of competing phases."]}}